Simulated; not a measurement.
{"formula": "Hf3NbZn4", "space_group": "P4/mmm", "property": "Bader charges", "method": {"name": "r²SCAN, with Bader's analysis of the density", "program": "our DFT code", "known_error": "In our tests on over 100 crystals, our DFT code's and VASP's mean charges of an element differed by 0.01 e in the median, and by about 0.3 e at most, in perchlorates, where our DFT code's match a calculation with all the electrons."}, "notes": ["Sites are numbered by element in the order of the structure's list, and are given only where an element's atoms differ by 0.05 e or more.", "A Bader charge is not an oxidation state: in a salt it's usually smaller, and in an alloy it also counts how the atoms share the space.", "Our own script averages the atoms' charges, and gives any maximum of the density on a bond between two like atoms of a non-metal or metalloid to those atoms.", "Electrons between the atoms, as in an electride, count as an atom's unless the density has a maximum there.", "The values leave out spin–orbit coupling."], "caution": "The crystal's structure or ground state is in some doubt; see the notes after the results.", "values": {"mean_charges_e": {"Hf": 1.11, "Nb": 0.51, "Zn": -0.96}, "charges_of_unlike_sites_e": {"Zn1": -1.08, "Zn2": -0.84}, "mean_basin_volumes_Å3": {"Hf": 16.4, "Nb": 17.3, "Zn": 17.9}}, "structure": {"cell": {"a": 3.336, "c": 12.397}, "sites": [["Hf", "1a", 0, 0, 0], ["Hf", "2g", 0, 0, 0.2579], ["Nb", "1b", 0, 0, 0.5], ["Zn", "2h", 0.5, 0.5, 0.1296], ["Zn", "2h", 0.5, 0.5, 0.3834]], "relaxed_in": "r²SCAN", "starting_structure": "a calculated one from the Alexandria database"}, "ground_state": {"method": "r²SCAN", "program": "our DFT code", "energy_above_hull_meV_per_atom": 71, "magnetic_order": "antiferromagnetic"}, "notes_on_the_results": {"notes": ["The remaining notes are on the crystal's structure and ground state.", "Only some starts reach its moments, and DFT often gives such a metal moments that the real one lacks, so this one's may not be real."]}, "run_times": {"this_property": ["Our DFT code, r²SCAN single point with Bader charges (16 atoms, 512 k-points, spin-polarised): 63 s on 16 vCPUs (AMD EPYC)."]}}